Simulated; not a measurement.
{"material": "InBi on c-BN(001)", "family": "contacts to nitride semiconductors", "design": {"semiconductor": "c-BN", "face": "(001)", "contact": "InBi"}, "name": "InBi on c-BN(001)", "semiconductor": "c-BN", "semiconductor_face": "(001)", "contact": "InBi", "contact_structure": "relaxed from COD 9008957", "contact_space_group": "P4/nmm", "spin": "none, so any magnetic order is left out", "terminating_element": null, "segregated_element": null, "method": "Periodic cells of alternating semiconductor and contact, each with two interfaces and its own orientation of the contact, which takes the strain. The learned potential PET-MAD chose each cell's endings and arrangement. Our DFT code then relaxed all but the semiconductor's middle in r²SCAN (PAW, 480 eV). A barrier joins r²SCAN's Fermi level to the bulk's HSE06 band edges through the electrostatic potential in that middle, with spin–orbit coupling in the valence edge. It and the interface energy are means of the cell's two interfaces. The interface energy is against the bulk semiconductor and the strained contact, whose strain energy is the learned potential's, at the chemical potentials given, which are in the middle of any range that is left free, and against the pure element for any added atoms. That with no reservoir has each cell at the potentials that favour it least, of those that the two crystals allow. A relaxation has settled once its forces are under 0.12 eV/Å and the next step promises under 0.03 eV, or once they are under 0.35 eV/Å and two steps have gained under 0.03 eV.", "check_against_measurements": {"summary": "This method failed its comparison with measurements on such contacts. Against published electron barriers of 13 contacts on GaN and AlN, it was 1.16 eV off (root mean square), though studies of n-type and p-type layers differ by more than that among themselves. Within one study, the difference between two contacts was 1.00 eV off, which is worse than the 0.42 eV of predicting none. AlGaN₂, BN, most compounds and interface energies are unchecked. That comparison came before the search was made to favour stoichiometric faces, and a rerun of most of its cases was still worse than predicting none. The calculated gaps of GaN and AlN are 3.15 and 5.61 eV, against a measured 3.43 (Liu et al., MRS Proceedings) and 6.02 (Physical Review B 82, 075208, 2010). So these values are this method's, and aren't known to be a real contact's.", "properties": {}}, "notes": ["every interface is clean and at 0 K; the search lets the outer 3 to 4 Å of each crystal mix, which for a reactive metal can take up most or all of the contact, as that may be only 11 Å thick", "the search is short and can miss the lowest arrangement, and the barriers have no image lowering or band bending", "the k-mesh is shifted to leave out the zone's centre, so states at a band's very edge aren't sampled; a negative barrier means that the Fermi level lies in the band, and its size is rough", "VASP supplied the band edges' small steps from the k-mesh to the true extrema, and the spin–orbit shift", "in choosing the cells, any more or less N than a stoichiometric face has was priced at whichever end of the semiconductor's range of chemical potentials favours it least"], "electron_barrier_eV": 4.49, "hole_barrier_eV": 1.29, "hse06_band_gap_eV": 5.78, "interface_energy_J_per_m2": 4.71, "interface_energy_with_no_reservoir_J_per_m2": 4.72, "values_are": "means over the cells", "cells_without_a_result": 0, "barrier_standard_error_eV": 0.24, "barrier_standard_error_is": "from these cells' scatter", "chemical_potentials_against_the_elements_eV": {"B": -1.32, "N": -1.32, "In": -0.03, "Bi": -0.03}, "cells": [{"contact_face": "(001)", "contact_strains_percent": [5.1, 5.1], "area_angstrom2": 26.1, "formula": "B36Bi7In8N36", "electron_barrier_eV": 4.25, "hole_barrier_eV": 1.54, "interface_energy_J_per_m2": 4.68, "rough_electron_barriers_at_the_semiconductors_upper_and_lower_faces_from_the_field_in_its_middle_eV": [4.36, 4.13], "k_mesh": [6, 6, 1], "largest_force_eV_per_angstrom": 0.154, "relaxation_settled": true, "thickest_mixed_layer_angstrom": 0.0, "contact_atoms": 15, "contact_atoms_over_3.6_angstrom_from_the_semiconductors": 11, "structure_from_the_learned_potential": {"lattice_angstrom": [[5.11, 0.0, 0.0], [0.0, 5.11, 0.0], [-0.58, -0.046, 35.439]], "species": ["In", "In", "Bi", "Bi", "Bi", "In", "B", "B", "N", "N", "N", "N", "B", "B", "B", "B", "N", "N", "N", "N", "B", "B", "B", "B", "N", "N", "N", "N", "B", "B", "B", "B", "N", "N", "N", "N", "B", "B", "B", "B", "N", "N", "N", "N", "B", "B", "B", "B", "N", "N", "N", "N", "B", "B", "B", "B", "N", "N", "N", "N", "B", "B", "B", "B", "N", "N", "N", "N", "B", "B", "B", "B", "N", "N", "N", "N", "B", "B", "In", "In", "In", "Bi", "Bi", "In", "In", "Bi", "Bi"], "cartesian_positions_angstrom": [[3.342, 3.84, -16.022], [0.988, 1.282, -15.978], [0.808, 3.84, -14.255], [3.992, 1.277, -12.184], [2.28, 3.838, -11.38], [0.027, 1.274, -9.541], [1.667, 3.829, -8.741], [3.446, 3.833, -8.709], [1.252, 5.062, -8.115], [1.253, 2.597, -8.112], [3.864, 5.063, -8.107], [3.862, 2.602, -8.108], [2.557, 0.058, -7.249], [2.559, 2.498, -7.246], [0.004, 5.071, -7.212], [0.002, 2.593, -7.213], [0.001, 1.277, -6.324], [2.557, 1.277, -6.317], [2.555, 3.834, -6.313], [5.114, 3.832, -6.273], [3.841, 1.279, -5.416], [1.274, 1.274, -5.418], [1.287, 3.833, -5.407], [3.83, 3.833, -5.408], [1.282, 2.55, -4.513], [1.28, 0.002, -4.509], [3.833, 2.554, -4.51], [3.833, 0.003, -4.512], [2.558, 2.553, -3.61], [2.559, 0.002, -3.61], [5.114, 2.554, -3.611], [5.112, 0.001, -3.61], [2.555, 3.832, -2.71], [2.555, 1.278, -2.71], [5.11, 3.832, -2.71], [5.11, 1.278, -2.71], [3.832, 1.278, -1.807], [3.832, 3.832, -1.807], [1.278, 1.278, -1.807], [1.278, 3.832, -1.807], [3.832, 2.555, -0.903], [3.832, 5.11, -0.903], [1.278, 2.555, -0.903], [1.278, 5.11, -0.903], [0.0, 0.0, 0.0], [0.0, 2.555, 0.0], [2.555, 0.0, 0.0], [2.555, 2.555, 0.0], [0.0, 1.278, 0.903], [0.0, 3.832, 0.903], [2.555, 1.278, 0.903], [2.555, 3.832, 0.903], [1.278, 3.832, 1.807], [1.278, 1.278, 1.807], [3.832, 3.832, 1.807], [3.832, 1.278, 1.807], [1.278, 5.11, 2.71], [1.278, 2.555, 2.71], [3.832, 5.11, 2.71], [3.832, 2.555, 2.71], [2.557, 2.559, 3.609], [2.557, -0.004, 3.61], [0.0, 2.546, 3.616], [0.0, 0.004, 3.615], [2.555, 1.278, 4.481], [5.114, 3.831, 4.51], [2.561, 3.831, 4.509], [5.11, 1.274, 4.522], [3.801, 1.278, 5.42], [1.308, 1.277, 5.425], [1.224, 3.831, 5.445], [3.9, 3.831, 5.446], [3.788, 2.532, 6.308], [3.784, 0.022, 6.305], [1.324, 2.534, 6.305], [1.324, 0.019, 6.304], [2.55, 4.725, 6.927], [2.551, 2.932, 6.931], [5.085, 1.272, 7.78], [2.743, 3.813, 9.468], [1.267, 1.265, 10.275], [-0.057, 3.824, 11.364], [3.082, 1.25, 12.904], [0.536, 1.247, 14.69], [2.926, 3.803, 14.657], [0.331, 3.804, 16.432], [3.0, 1.24, 17.7]]}, "structure_relaxed_in_r2scan": {"lattice_angstrom": [[5.11, 0.0, 0.0], [0.0, 5.11, 0.0], [-0.695, -0.002, 35.477]], "species": ["In", "In", "Bi", "Bi", "Bi", "In", "B", "B", "N", "N", "N", "N", "B", "B", "B", "B", "N", "N", "N", "N", "B", "B", "B", "B", "N", "N", "N", "N", "B", "B", "B", "B", "N", "N", "N", "N", "B", "B", "B", "B", "N", "N", "N", "N", "B", "B", "B", "B", "N", "N", "N", "N", "B", "B", "B", "B", "N", "N", "N", "N", "B", "B", "B", "B", "N", "N", "N", "N", "B", "B", "B", "B", "N", "N", "N", "N", "B", "B", "In", "In", "In", "Bi", "Bi", "In", "In", "Bi", "Bi"], "cartesian_positions_angstrom": [[3.391, 3.83, -15.96], [1.033, 1.278, -15.918], [0.879, 3.832, -14.209], [3.878, 1.277, -12.124], [2.234, 3.832, -11.293], [-0.008, 1.279, -9.529], [1.63, 3.834, -8.765], [3.466, 3.832, -8.694], [1.245, 5.068, -8.139], [1.249, 2.599, -8.139], [3.867, 5.063, -8.123], [3.868, 2.603, -8.12], [2.551, 0.057, -7.258], [2.552, 2.499, -7.254], [0.002, 5.071, -7.211], [0.006, 2.599, -7.211], [0.004, 1.28, -6.331], [2.556, 1.276, -6.334], [2.55, 3.836, -6.32], [5.116, 3.835, -6.282], [3.84, 1.281, -5.422], [1.272, 1.277, -5.422], [1.285, 3.833, -5.408], [3.828, 3.836, -5.416], [1.279, 2.551, -4.516], [1.282, 0.005, -4.514], [3.832, 2.557, -4.517], [3.832, 0.005, -4.518], [2.554, 2.551, -3.614], [2.557, 0.004, -3.613], [5.111, 2.554, -3.613], [5.112, 0.001, -3.614], [2.555, 3.832, -2.71], [2.555, 1.278, -2.71], [5.11, 3.832, -2.71], [5.11, 1.278, -2.71], [3.832, 1.278, -1.807], [3.832, 3.832, -1.807], [1.278, 1.278, -1.807], [1.278, 3.832, -1.807], [3.832, 2.555, -0.903], [3.832, 5.11, -0.903], [1.278, 2.555, -0.903], [1.278, 5.11, -0.903], [0.0, 0.0, 0.0], [0.0, 2.555, 0.0], [2.555, 0.0, 0.0], [2.555, 2.555, 0.0], [0.0, 1.278, 0.903], [0.0, 3.832, 0.903], [2.555, 1.278, 0.903], [2.555, 3.832, 0.903], [1.278, 3.832, 1.807], [1.278, 1.278, 1.807], [3.832, 3.832, 1.807], [3.832, 1.278, 1.807], [1.278, 5.11, 2.71], [1.278, 2.555, 2.71], [3.832, 5.11, 2.71], [3.832, 2.555, 2.71], [2.554, 2.559, 3.608], [2.554, -0.004, 3.609], [0.0, 2.549, 3.615], [0.0, 0.007, 3.615], [2.552, 1.278, 4.481], [5.112, 3.834, 4.526], [2.556, 3.832, 4.513], [5.107, 1.278, 4.524], [3.792, 1.278, 5.402], [1.309, 1.277, 5.411], [1.225, 3.831, 5.451], [3.888, 3.832, 5.445], [3.782, 2.523, 6.32], [3.781, 0.031, 6.318], [1.314, 2.526, 6.324], [1.315, 0.026, 6.324], [2.546, 4.783, 6.926], [2.545, 2.878, 6.927], [5.053, 1.276, 7.772], [2.86, 3.828, 9.367], [1.432, 1.276, 10.096], [0.083, 3.834, 11.261], [3.216, 1.281, 12.802], [0.658, 1.281, 14.591], [3.008, 3.835, 14.579], [0.431, 3.837, 16.345], [2.939, 1.272, 17.806]]}}, {"contact_face": "(100)", "contact_strains_percent": [5.1, -4.4], "area_angstrom2": 26.1, "formula": "B40Bi5In7N40", "electron_barrier_eV": 4.73, "hole_barrier_eV": 1.05, "interface_energy_J_per_m2": 4.74, "k_mesh": [6, 6, 1], "largest_force_eV_per_angstrom": 0.073, "relaxation_settled": true, "thickest_mixed_layer_angstrom": 0.0, "contact_atoms": 12, "contact_atoms_over_3.6_angstrom_from_the_semiconductors": 8, "structure_from_the_learned_potential": {"lattice_angstrom": [[5.11, 0.0, 0.0], [0.0, 5.11, 0.0], [2.249, -1.971, 33.301]], "species": ["In", "Bi", "In", "Bi", "In", "B", "B", "N", "N", "N", "N", "B", "B", "B", "B", "N", "N", "N", "N", "B", "B", "B", "B", "N", "N", "N", "N", "B", "B", "B", "B", "N", "N", "N", "N", "B", "B", "B", "B", "N", "N", "N", "N", "B", "B", "B", "B", "N", "N", "N", "N", "B", "B", "B", "B", "N", "N", "N", "N", "B", "B", "B", "B", "N", "N", "N", "N", "B", "B", "B", "B", "N", "N", "N", "N", "B", "B", "B", "B", "N", "N", "N", "N", "B", "B", "In", "In", "Bi", "In", "Bi", "Bi", "In"], "cartesian_positions_angstrom": [[4.032, 0.428, -14.298], [1.688, 2.353, -14.286], [0.948, 0.426, -12.014], [3.275, 3.714, -11.879], [5.066, 1.295, -9.559], [4.248, 3.837, -8.726], [0.857, 3.836, -8.702], [3.849, 2.599, -8.116], [3.847, 5.071, -8.117], [1.258, 2.599, -8.113], [1.257, 5.072, -8.107], [2.551, 0.016, -7.294], [2.552, 2.54, -7.294], [0.0, 2.544, -7.175], [-0.001, 0.018, -7.177], [2.554, 1.279, -6.346], [2.553, 3.833, -6.328], [5.108, 1.28, -6.29], [5.106, 3.834, -6.267], [3.815, 1.277, -5.415], [1.293, 1.277, -5.417], [1.292, 3.832, -5.411], [3.815, 3.832, -5.411], [3.822, 2.552, -4.508], [3.822, 0.001, -4.509], [1.284, 0.002, -4.51], [1.284, 2.552, -4.51], [2.554, 2.554, -3.607], [2.553, 0.002, -3.608], [5.11, 2.554, -3.614], [5.109, 0.002, -3.614], [2.555, 3.832, -2.71], [2.555, 1.278, -2.71], [5.11, 3.832, -2.71], [5.11, 1.278, -2.71], [3.832, 1.278, -1.807], [3.832, 3.832, -1.807], [1.278, 1.278, -1.807], [1.278, 3.832, -1.807], [3.832, 2.555, -0.903], [3.832, 5.11, -0.903], [1.278, 2.555, -0.903], [1.278, 5.11, -0.903], [0.0, 0.0, 0.0], [0.0, 2.555, 0.0], [2.555, 0.0, 0.0], [2.555, 2.555, 0.0], [0.0, 1.278, 0.903], [0.0, 3.832, 0.903], [2.555, 1.278, 0.903], [2.555, 3.832, 0.903], [1.278, 3.832, 1.807], [1.278, 1.278, 1.807], [3.832, 3.832, 1.807], [3.832, 1.278, 1.807], [1.278, 5.11, 2.71], [1.278, 2.555, 2.71], [3.832, 5.11, 2.71], [3.832, 2.555, 2.71], [2.557, 2.552, 3.608], [2.557, -0.002, 3.615], [-0.001, 2.554, 3.609], [-0.001, -0.0, 3.615], [2.56, 3.822, 4.509], [5.105, 1.284, 4.509], [5.109, 3.824, 4.509], [2.559, 1.283, 4.509], [1.278, 1.293, 5.41], [1.28, 3.819, 5.412], [3.833, 1.293, 5.421], [3.835, 3.813, 5.418], [1.279, 0.003, 6.266], [3.834, 5.107, 6.29], [1.278, 2.554, 6.323], [3.833, 2.554, 6.348], [5.093, -0.005, 7.183], [2.577, 5.105, 7.182], [2.57, 2.56, 7.296], [5.098, 2.557, 7.297], [2.513, 3.851, 8.108], [0.045, 3.848, 8.106], [2.513, 1.26, 8.116], [0.046, 1.26, 8.114], [1.277, 4.248, 8.702], [1.278, 0.853, 8.724], [3.831, 0.088, 9.599], [3.841, 3.494, 11.848], [1.277, 1.79, 11.916], [1.316, 3.736, 14.207], [3.892, 0.404, 14.213], [1.282, 1.706, 16.632], [3.829, 3.484, 16.52]]}, "structure_relaxed_in_r2scan": {"lattice_angstrom": [[5.11, 0.0, 0.0], [0.0, 5.11, 0.0], [2.086, -2.146, 33.624]], "species": ["In", "Bi", "In", "Bi", "In", "B", "B", "N", "N", "N", "N", "B", "B", "B", "B", "N", "N", "N", "N", "B", "B", "B", "B", "N", "N", "N", "N", "B", "B", "B", "B", "N", "N", "N", "N", "B", "B", "B", "B", "N", "N", "N", "N", "B", "B", "B", "B", "N", "N", "N", "N", "B", "B", "B", "B", "N", "N", "N", "N", "B", "B", "B", "B", "N", "N", "N", "N", "B", "B", "B", "B", "N", "N", "N", "N", "B", "B", "B", "B", "N", "N", "N", "N", "B", "B", "In", "In", "Bi", "In", "Bi", "Bi", "In"], "cartesian_positions_angstrom": [[3.819, 0.408, -14.304], [1.51, 2.432, -14.38], [0.814, 0.577, -12.07], [3.014, 3.692, -11.98], [5.116, 1.294, -9.506], [4.25, 3.834, -8.694], [0.87, 3.834, -8.686], [3.842, 2.594, -8.136], [3.842, 5.071, -8.137], [1.277, 2.594, -8.128], [1.278, 5.07, -8.13], [2.559, 0.01, -7.281], [2.558, 2.542, -7.28], [0.005, 2.543, -7.178], [0.006, 0.009, -7.181], [2.558, 1.276, -6.348], [2.56, 3.831, -6.331], [5.112, 1.276, -6.308], [5.11, 3.831, -6.273], [3.818, 1.276, -5.418], [1.296, 1.276, -5.418], [1.293, 3.831, -5.412], [3.821, 3.831, -5.41], [3.827, 2.55, -4.512], [3.828, 0.002, -4.512], [1.285, 0.001, -4.512], [1.285, 2.551, -4.513], [2.555, 2.553, -3.609], [2.556, 0.002, -3.609], [5.11, 2.553, -3.614], [5.11, 0.002, -3.614], [2.555, 3.832, -2.71], [2.555, 1.278, -2.71], [5.11, 3.832, -2.71], [5.11, 1.278, -2.71], [3.832, 1.278, -1.807], [3.832, 3.832, -1.807], [1.278, 1.278, -1.807], [1.278, 3.832, -1.807], [3.832, 2.555, -0.903], [3.832, 5.11, -0.903], [1.278, 2.555, -0.903], [1.278, 5.11, -0.903], [0.0, 0.0, 0.0], [0.0, 2.555, 0.0], [2.555, 0.0, 0.0], [2.555, 2.555, 0.0], [0.0, 1.278, 0.903], [0.0, 3.832, 0.903], [2.555, 1.278, 0.903], [2.555, 3.832, 0.903], [1.278, 3.832, 1.807], [1.278, 1.278, 1.807], [3.832, 3.832, 1.807], [3.832, 1.278, 1.807], [1.278, 5.11, 2.71], [1.278, 2.555, 2.71], [3.832, 5.11, 2.71], [3.832, 2.555, 2.71], [2.557, 2.554, 3.61], [2.557, -0.001, 3.614], [-0.002, 2.555, 3.61], [-0.002, -0.0, 3.614], [2.56, 3.825, 4.511], [5.106, 1.283, 4.51], [5.108, 3.826, 4.511], [2.558, 1.283, 4.511], [1.278, 1.288, 5.409], [1.279, 3.818, 5.411], [3.833, 1.293, 5.417], [3.834, 3.815, 5.419], [1.278, -0.0, 6.271], [3.834, 5.11, 6.304], [1.279, 2.551, 6.327], [3.833, 2.553, 6.345], [5.099, -0.005, 7.18], [2.568, 5.106, 7.18], [2.568, 2.556, 7.281], [5.099, 2.555, 7.281], [2.516, 3.837, 8.124], [0.042, 3.837, 8.124], [2.516, 1.271, 8.132], [0.043, 1.272, 8.132], [1.279, 4.242, 8.691], [1.28, 0.86, 8.701], [3.835, 0.052, 9.533], [3.882, 3.618, 11.888], [1.321, 1.835, 12.053], [1.316, 3.778, 14.31], [3.863, 0.475, 14.292], [1.304, 1.804, 16.86], [3.861, 3.477, 16.517]]}}], "run_times": ["structure search with the learned potential PET-MAD, 3 runs (87 to 137 atoms): 525 to 636 s each on 16 vCPUs (AMD EPYC).", "r²SCAN relaxation in our DFT code, 2 runs (87 to 92 atoms): 100 to 129 s each on 16 vCPUs (AMD EPYC).", "r²SCAN single point in our DFT code (87 atoms): 138 s on 16 vCPUs (AMD EPYC).", "r²SCAN single point in our DFT code (92 atoms): 43 s on 16 vCPUs (AMD EPYC)."]}